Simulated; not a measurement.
{"formula": "NaTlBeI4", "space_group": "P2_1/m", "property": "electric field gradients and quadrupole couplings", "method": {"name": "r²SCAN+rVV10", "program": "dft", "known_error": "In our tests on 74 crystals, 83 quadrupole couplings of various elements lay typically 10% from the measured ones, and within 25% four times in five, though small ones can be far off."}, "notes": ["The gradients are for atoms at rest. Vzz is the tensor's principal value of largest size. A coupling is the size of eQVzz/h, for the isotope's tabulated quadrupole moment Q (Stone, IAEA, INDC(NDS)-0833, 2021). A site's number counts its element's sites in the structure's order.", "Spin–orbit coupling is left out, which can move the gradients at and beside Tl and I. In our tests it moved some heavy elements' by next to nothing, and Bi's in Bi₂Se₃ by over half.", "We haven't compared a gradient at Tl with measurement, so the known error doesn't cover it.", "The remaining notes are on the crystal's structure and ground state.", "Without spin–orbit coupling, the gap in r²SCAN+rVV10 of a halide of Tl or Pb is typically about 10% too narrow.", "With spin–orbit coupling a gap in r²SCAN+rVV10 is usually too narrow, so it needn't be nearer the real one than the gap without."], "values": {"sites": {"Na": {"Vzz_1e21_V_per_m2": 0.41, "asymmetry": 0.53, "isotope": "23Na", "quadrupole_coupling_size_MHz": 1.02, "highest_NQR_line_MHz": 0.534}, "Tl": {"Vzz_1e21_V_per_m2": -5.11, "asymmetry": 0.12}, "Be": {"Vzz_1e21_V_per_m2": -0.032, "asymmetry": 0.61, "isotope": "9Be", "quadrupole_coupling_size_MHz": 0.04, "highest_NQR_line_MHz": 0.021}, "I1": {"Vzz_1e21_V_per_m2": 34.5, "asymmetry": 0.2, "Vzz_axis": "towards a neighbouring Be", "isotope": "127I", "quadrupole_coupling_size_MHz": 573, "highest_NQR_line_MHz": 171}, "I2": {"Vzz_1e21_V_per_m2": 30.8, "asymmetry": 0.01, "Vzz_axis": "towards a neighbouring Be", "isotope": "127I", "quadrupole_coupling_size_MHz": 512, "highest_NQR_line_MHz": 154}, "I3": {"Vzz_1e21_V_per_m2": 19.2, "asymmetry": 0.06, "Vzz_axis": "towards a neighbouring Be", "isotope": "127I", "quadrupole_coupling_size_MHz": 319, "highest_NQR_line_MHz": 95.6}}}, "structure": {"cell": {"a": 7.32, "b": 7.741, "c": 9.07, "beta": 107.69}, "sites": [["Na", "2e", 0.2385, 0.25, 0.0604], ["Tl", "2e", 0.2456, 0.25, 0.5625], ["Be", "2e", 0.7837, 0.25, 0.1886], ["I", "2e", 0.584, 0.25, 0.9233], ["I", "2e", 0.599, 0.25, 0.3695], ["I", "4f", 0.0026, 0.5026, 0.7642]], "relaxed_in": "r²SCAN+rVV10", "starting_structure": "a calculated one from the Alexandria database"}, "ground_state": {"method": "r²SCAN+rVV10", "program": "dft", "energy_above_hull_meV_per_atom": 19, "magnetic_order": "none"}, "notes_on_the_results": {"notes": ["By Löwdin's projections, I1's p orbital along the axis of Vzz holds 1.54 electrons, and the two across it 1.89 each on average; I2's p orbital along the axis of Vzz holds 1.56 electrons, and the two across it 1.86 each on average; I3's p orbital along the axis of Vzz holds 1.61 electrons, and the two across it 1.82 each on average. These counts move charge from anions to cations, so they compare only between sites with like neighbours, and to about 0.03 electron. In our tests such counts followed large changes of a gradient, but not always those of about 10%."]}, "run_times": {"this_property": ["r²SCAN+rVV10 single point with electric field gradients (14 atoms, 80 k-points): 12 s on 16 vCPUs (Intel Xeon).", "r²SCAN+rVV10 single point (14 atoms, 80 k-points): 15 s on 16 vCPUs (AMD EPYC).", "Together these used 7.2 vCPU-minutes."]}}